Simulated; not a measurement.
{"formula": "Pt3In2", "space_group": "P6_3/mmc", "property": "surface energy and work function", "of": {"face": "(1 0 -1 0)", "termination": "Pt2In3, with 4 Pt at 0.81 Å beneath it as cut"}, "method": {"name": "r²SCAN on a slab", "program": "dft", "known_error": "In our r²SCAN tests, work functions were 0.2 eV too low on average and up to 0.7 (37 faces of 16 crystals), and five elements' mean surface energies within 21% of measurement; compounds' are untested."}, "notes": ["The surface stress is rough: in our test on one face of a metal, it went from 0.8 to 1.9 N/m with the mesh and the thickness.", "The cut breaks 20.6 Pt–In (2.74 to 2.89 Å), 10.3 Pt–Pt (2.82 Å) and 2.6 In–In (3.24 Å) bonds per nm², for the two new faces together.", "The slab is bare and stoichiometric. A learned potential (PET-OMat) chose its cut and starting positions, from which r²SCAN relaxed it. A reconstruction may have been missed, and no other thickness was tried.", "The values leave out spin–orbit coupling."], "values": {"surface_energy_J_per_m2": 1.31, "work_function_eV": 4.43, "tensile_surface_stress_averaged_over_directions_N_per_m": 0.0, "outer_atoms_move_out_from_slab_middle_A": {"Pt": -0.18, "In": -0.08}}, "structure": {"cell": {"a": 5.612, "c": 13.825}, "sites": [["Pt", "12k", 0.1657, 0.3314, 0.0905], ["In", "2b", 0, 0, 0.25], ["In", "2c", "1/3", "2/3", 0.25], ["In", "4f", "1/3", "2/3", 0.5823]], "relaxed_in": "r²SCAN", "starting_structure": "a calculated one from the Materials Project", "slab": {"atoms": 60, "thickness_A": 14.6, "surface_cell": {"a": 5.61, "b": 13.82, "gamma": 90.0}}}, "ground_state": {"method": "r²SCAN", "program": "dft", "energy_above_hull_meV_per_atom": 0, "magnetic_order": "none"}, "notes_on_the_results": {"notes": ["Another cut of this face gives 1.38 J/m²."]}, "run_times": {"this_property": ["The learned potential PET-OMat, first guess at the structure, which DFT may not use (20 atoms): 14 s on 4 vCPUs (AMD EPYC).", "The learned potential PET-OMat, screening and relaxations of candidate slabs, 4 runs: from 33 s (at most 112 atoms, 1 face) to 3.4 min (at most 112 atoms, 11 faces) on 16 vCPUs, summing to 5.5 min.", "r²SCAN relaxation in a fixed cell, 4 runs (cell with vacuum): from 12 s (20 atoms, 49 k-points, 4 steps) to 1.8 min (60 atoms, 21 k-points, 4 steps) on 16 vCPUs (AMD EPYC), summing to 4.5 min.", "r²SCAN single point, 7 runs: from 14 s (20 atoms, 500 k-points) to 2.1 min (60 atoms, 40 k-points, cell with vacuum) on 16 vCPUs (AMD EPYC), summing to 8.6 min.", "Together these used 5.0 vCPU-hours.", "These runs were for 4 cuts of its faces together."]}}